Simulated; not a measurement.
{"formula": "CaMgB14", "space_group": "Imma", "property": "lattice thermal conductivity", "of": {"temperature_K": 600}, "method": {"name": "the phonons' Boltzmann equation with three-phonon, four-phonon and isotope scattering, and wave-like tunnelling between branches, on forces from r²SCAN", "program": "The DFT code, phono3py 4.13 and FourPhonon 1.3, with our own scripts for the force constants", "known_error": "In our test of r²SCAN near 300 K on 44 crystals that are bonded in three dimensions, it lay typically 13% above single crystals' measured values and 50% above polycrystals', and one in ten was off by a factor of 2."}, "notes": ["The conductivity is a mean over directions, for the perfect lattice as it is at 0 K, whether or not that survives to this temperature.", "The force constants were fitted to the forces in 46 randomly displaced supercells, with Born charges found by perturbation theory with r²SCAN.", "The strongest bonds set the cubic forces' share, which says little of a loosely held atom.", "The carriers' medians are weighted by the heat that each mode carries, and that of the free path needn't be the product of the other two. These medians follow whichever modes still carry the heat, so more scattering can raise them.", "Branches are counted from the lowest at each wavevector.", "The phonons' mesh has 150 wavevectors, and a listed mode's share of the heat is that of all its equivalent wavevectors together. The modes nearest Γ also stand for the longer waves that the mesh misses, so their shares, and those of the lowest frequencies, depend on the mesh.", "Tunnelling between branches is in the conductivity, and is left out of the shares of the heat and of the medians.", "The crystal is taken as perfectly ordered, and any mixing of its elements on one kind of site, as in a solid solution, would usually lower the conductivity, and greatly if their masses differ widely.", "Wavevectors q are in the reciprocal axes of the conventional cell. After ≡ comes the shortest equivalent one.", "The remaining notes are on the crystal's structure and ground state.", "The gap in r²SCAN is typically 20 to 30% too narrow, by our tests."], "structure": {"cell": {"a": 5.929, "b": 10.632, "c": 8.256}, "sites": [["Ca", "4e", 0, 0.25, 0.6395], ["Mg", "4c", 0.25, 0.25, 0.25], ["B", "8h", 0, 0.0829, 0.1716], ["B", "8h", 0, 0.1374, 0.3763], ["B", "8h", 0, 0.1654, 0.973], ["B", "16j", 0.158, 0.0599, 0.8392], ["B", "16j", 0.2482, 0.0772, 0.0455]], "relaxed_in": "r²SCAN", "starting_structure": "a calculated one from the Alexandria database"}, "values": {"conductivity_W_per_m_K": 12, "conductivity_by_axis_W_per_m_K": {"a": 12, "b": 11, "c": 13}, "isotopically_pure_conductivity_W_per_m_K": 13, "conductivity_in_100_nm_grains_W_per_m_K": 8.5, "conductivity_by_axis_within_one_100_nm_grain_W_per_m_K": {"a": 9.4, "b": 7.1, "c": 9.0}, "frequency_below_which_heat_is_carried_in_100_nm_grains_cm-1": {"50%": 216, "90%": 520}, "percent_of_heat_by_the_lowest_three_branches_in_100_nm_grains": 41, "lattice_thermal_diffusivity_mm2_per_s": 2.9, "isochoric_heat_capacity_MJ_per_m3_K": 4.14, "heat_carriers": {"median_free_path_nm": 35, "median_speed_km_per_s": 5.9, "median_lifetime_ps": 4.6, "percent_of_heat_capacity_that_carries_half_the_heat": 0.49}, "frequency_below_which_heat_is_carried_cm-1": {"50%": 149, "90%": 453}, "percent_of_heat_by_frequency_cm-1": {"0 to 100": 13, "100 to 200": 48, "200 to 300": 15, "300 to 400": 11, "400 to 500": 6, "500 to 600": 2, "600 to 700": 3, "over 700": 2}, "percent_of_heat_by_branch": {"1": 15, "2": 24, "3": 17, "4": 4, "5": 1, "6": 0, "7 to 96": 39}, "modes_that_carry_the_most_heat": [{"branch": 3, "at": "q = (0, 0, 1/5)", "equivalent_wavevectors": 2, "frequency_cm-1": 105, "speed_km_per_s": 12, "lifetime_ps": 18, "percent_of_heat": 7.0}, {"branch": 3, "at": "q = (0, 1/3, 0)", "equivalent_wavevectors": 2, "frequency_cm-1": 122, "speed_km_per_s": 11, "lifetime_ps": 12, "percent_of_heat": 5.5}, {"branch": 2, "at": "q = (0, 1/3, 1/5)", "equivalent_wavevectors": 4, "frequency_cm-1": 105, "speed_km_per_s": 6.9, "lifetime_ps": 14, "percent_of_heat": 4.1}, {"branch": 4, "at": "q = (0, 1/3, 1/5)", "equivalent_wavevectors": 4, "frequency_cm-1": 161, "speed_km_per_s": 11, "lifetime_ps": 4.4, "percent_of_heat": 3.2}, {"branch": 2, "at": "q = (0, 1/3, 0)", "equivalent_wavevectors": 2, "frequency_cm-1": 88, "speed_km_per_s": 8.1, "lifetime_ps": 12, "percent_of_heat": 3.0}, {"branch": 2, "at": "q = (0, 0, 1/5)", "equivalent_wavevectors": 2, "frequency_cm-1": 73, "speed_km_per_s": 8.2, "lifetime_ps": 17, "percent_of_heat": 3.0}, {"branch": 1, "at": "q = (0, 0, 1/5)", "equivalent_wavevectors": 2, "frequency_cm-1": 69, "speed_km_per_s": 8.4, "lifetime_ps": 15, "percent_of_heat": 2.9}, {"branch": 2, "at": "q = (1/5, 1/3, 1/5)", "equivalent_wavevectors": 8, "frequency_cm-1": 136, "speed_km_per_s": 5.9, "lifetime_ps": 7.1, "percent_of_heat": 2.8}], "heat_capacity_weighted_anharmonic_linewidth_percent_of_frequency": 0.77, "cubic_forces_at_classical_thermal_displacements_percent_of_harmonic": 17, "four_phonon_percent_of_heat_carrying_phonons_scattering": 8, "tunnelling_percent_of_conductivity": 8}, "ground_state": {"method": "r²SCAN", "program": "dft", "energy_above_hull_meV_per_atom": 22, "magnetic_order": "none"}, "notes_on_the_results": {"notes": ["The conductivity would be 8% higher without four-phonon scattering, and unchanged in the relaxation-time approximation.", "Our own correction for the longest sound waves, which phono3py's mesh samples poorly, gives 16% of the conductivity.", "The grains' walls are taken to scatter every phonon. The conductivity in grains includes 1.0 W/(m K) of tunnelling, which was calculated again with the walls' scattering added to the modes' widths. The values by axis within one grain include tunnelling.", "Tunnelling isn't calculated again for the mean values without four-phonon scattering and with one isotope of each element, but is held at 1.0 W/(m K).", "By the fitted force constants, the lowest optical mode at Γ is 142 cm⁻¹, moving the atoms mostly along a, with 73% of its kinetic energy on Ca, 16% on Mg and 10% on B; and the lowest mode of the waves that double the cell, at the zone-boundary point q = (0, 0, 1) ≡ (0, 1, 0), is 126 cm⁻¹, moving the atoms mostly along a, with 98% of its kinetic energy on Ca. A mode can be low because its atoms are heavy, so these shares needn't show which atom is held most loosely.", "A separate calculation of its harmonic spectrum, by frozen waves, found no imaginary mode at its own wavevectors."]}, "run_times": {"this_property": ["Drawing of randomly displaced supercells: 3 s on 4 vCPUs (AMD EPYC).", "r²SCAN single point, 50 runs: from 7 s (96 atoms, 6 k-points) to 35 s (160 atoms, 12 k-points) on 16 vCPUs, summing to 14 min.", "r²SCAN DFPT permittivity and Born charges with their ground state (32 atoms, 72 k-points, further k-points of its own for the field's response): 28 s on 16 vCPUs (AMD EPYC).", "phono3py and FourPhonon, phonon Boltzmann transport with three-phonon scattering and randomly sampled four-phonon processes, after a fit of force constants to given forces (32 atoms, 150 three-phonon q-points): 6.8 min on 16 vCPUs (AMD EPYC).", "Together these used 5.7 vCPU-hours."]}}